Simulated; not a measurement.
{"formula": "Y3RhPt2Zn3", "space_group": "P-62m", "property": "optical response and colour of a metal", "method": {"name": "r²SCAN", "program": "dft", "known_error": "In our tests on 21 metals, its reflectance near 633 nm missed the measured one by 4 percentage points in the median, but by 19 to 28 in copper, TiN and AuAl₂, and in an earlier test by 38 in VN."}, "notes": ["The spectrum is that of independent particles, without local fields or spin–orbit coupling. The free electrons' damping isn't calculated, but taken as 0.1 eV. The transitions between bands are smeared by 0.1 eV, and their lifetimes, which would smooth peaks and dips, are left out.", "A reflectance is a flat surface's at normal incidence, and the colour is that of its mirror reflection in daylight. They and ε are means over polarisations. The film is free-standing and has that mean ε, and the sunlight is AM1.5G. The sphere is far smaller than the wavelength, and a value for a range is a mean over photon energy. The dip is the lowest clear local minimum from 390 to 750 nm, and its place is only rough.", "The lowest plasmon is taken as the first energy at which ε₁ rises through zero with an ε₂ under 2, or under 5 if that zero is sharp. The strongest peak of energy loss can lie far higher. Over 8 eV ε₁ often grazes zero, so the plasmon can be many eV wide, and another zero could have counted. Its energy hasn't been tested against measurement."], "values": {"unscreened_plasma_energy_of_free_electrons_eV": 3.58, "least_unscreened_plasma_energy_over_polarisations_eV": 3.25, "polarisation_of_plasmon_and_onset": "along c", "lowest_plasmon_eV": 13.81, "interband_onset_eV": null, "reflectance_percent": {"450 nm": 49, "550 nm": 47, "633 nm": 62, "650 nm": 64}, "permittivity_at_633_nm": {"ε1": -7.9, "ε2": 13}, "dip_in_reflectance": {"wavelength_nm": 510, "reflectance_percent": 42}, "interband_ε2": {"0.5 eV": 105, "0.75 eV": 58, "1 eV": 31, "1.25 eV": 28, "1.5 eV": 24, "2 eV": 12, "3 eV": 12, "5 eV": 6.6}, "plasmonic_quality_−ε1/ε2_at_633_nm": 0.62, "colour_CIELAB": {"L*": 76, "a*": 11, "b*": 2, "C*": 11}, "sunlight_absorbed_by_an_opaque_piece_percent": 38, "daylight_through_a_10_nm_film_percent": 37, "width_of_hyperbolic_range_eV": 0.0, "absorption_of_a_small_sphere_in_water_um2_per_um3": {"400 to 700 nm": 20, "700 to 1350 nm": 5.1}, "mean_interband_ε2_from_800_to_2500_nm": 44}, "structure": {"cell": {"a": 7.186, "c": 3.882}, "sites": [["Y", "3f", 0.4022, 0, 0], ["Rh", "1a", 0, 0, 0], ["Pt", "2d", "1/3", "2/3", 0.5], ["Zn", "3g", 0.7568, 0, 0.5]], "relaxed_in": "r²SCAN", "starting_structure": "a calculated one from the Open Quantum Materials Database"}, "ground_state": {"method": "r²SCAN", "program": "dft", "energy_above_hull_meV_per_atom": 9, "magnetic_order": "none"}, "notes_on_the_results": {"notes": ["The free electrons' plasma energy is 3.58 eV (3.2 across c and 4.2 along c). The plasmon is given for light polarised along c, where the crystal conducts best. That polarisation's ε₁ first rises through zero at 2.48 eV, but with an ε₂ of 11 that is too damped to count as a plasmon. The lowest zero that is sharp, or has little loss, is the plasmon at 13.81 eV.", "Up to 8 eV, the mean ε₂ of the transitions between bands has a local peak of 15 at 2.7 eV. For light polarised along c, the ε₂ of the transitions between bands is already over 1 at 0.3 eV, the lowest energy that is looked at, so no onset is given. A clear window, in which it stays under 1 just above the plasmon, is looked for only where the plasmon lies under 5 eV.", "Between 0.5 and 5 eV, a small sphere of it in water absorbs with its most prominent peak at 2.28 eV, where its cross-section for each volume is 23 μm² per μm³ and ε is −1.5 + 9.7i for the polarisation that absorbs most. By 5 eV that cross-section has risen further, to 74. The sphere's plasmon needs ε₁ near −3.5 and a small ε₂.", "From 7.69 eV to 7.91 eV, ε₁ is negative for one polarisation and positive for another, and that is the widest of several such stretches. But to count as hyperbolic it has to be larger in size than ε₂ in both, and no such range is 0.05 eV wide. Within that stretch it comes nearest at 7.84 eV, where ε is 0.32 + 4.2i across c and −0.31 + 4.3i along c."]}, "run_times": {"this_property": ["r²SCAN single point with independent-particle optics (9 atoms, 396 k-points, 81 empty bands, k·p interpolation between the k-points): 27 min on 4 vCPUs (AMD EPYC)."]}}